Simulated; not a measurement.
{"formula": "NbMn2", "space_group": "P6_3/mmc", "property": "relaxed structure and ground state", "method": {"name": "PBE", "program": "dft", "in_general": "The crystal is relaxed with density functional theory in a plane-wave PAW code, using PBE, a GGA functional, with spin. DFT starts from a learned potential's guess (PET-MAD or PET-OMat) where that lies near the starting structure, and from the starting structure too where the guess goes far. A few collinear magnetic orders are tried wherever a moment survives, and the relaxation keeps the starting symmetry unless such an order lowers it. All this is at 0 K, for perfectly ordered crystals, without zero-point energy, spin–orbit coupling, a Hubbard U or long-range dispersion forces."}, "values": {"volume_Å3_per_atom": 13.25, "density_g_per_cm3": 8.47, "formation_energy_eV_per_atom": -0.146, "band_gap_eV": 0.0, "magnetic_order": "antiferromagnetic", "net_spin_moment_μB_per_formula_unit": 0.0, "largest_atomic_spin_moment_μB": 0.96}, "structure": {"cell": {"a": 4.814, "c": 7.923}, "sites": [["Nb", "4f", "1/3", "2/3", 0.0638], ["Mn", "2a", 0, 0, 0], ["Mn", "6h", 0.8286, 0.6572, 0.25]], "relaxed_in": "PBE", "starting_structure": "a calculated one from the Materials Project", "before_relaxation": {"space_group": "P6_3/mmc", "cell": {"a": 5.088, "c": 7.937}, "sites": [["Nb", "4f", "1/3", "2/3", 0.0601], ["Mn", "2a", 0, 0, 0], ["Mn", "6h", 0.8302, 0.6604, 0.25]]}}, "notes_on_the_results": {"notes": ["Relaxed NbMn₂: space group P6_3/mmc, 12 atoms in the primitive cell, 13.25 Å³ per atom, 8.47 g/cm³", "Neighbours: Nb has 12 Mn (9 at 2.82 and 3 at 2.83 Å) and 4 Nb (1 at 2.95 and 3 at 2.96 Å). Mn1 has 6 Mn at 2.44 Å and 6 Nb at 2.82 Å [icosahedron]. Mn2 has 6 Mn (2 at 2.34, 2 at 2.44 and 2 at 2.48 Å) and 6 Nb (4 at 2.82 and 2 at 2.83 Å) [icosahedron].", "Formation energy: −0.146 eV per atom, from bcc Nb (space group Im-3m) and α-Mn (space group I-43m, taken as ferrimagnetic, unlike the real metal).", "Magnetism: antiferromagnetic, with no net moment. Spins are opposed in 2/3 of the Mn2–Mn2 pairs at 2.34 Å and in none of the Mn1–Mn2 pairs at 2.44 Å. The moments within atomic spheres, whose radii are about 0.4 of each atom's shortest bond and so grow with it, are Mn1 ±0.96; Mn2 ±0.79 and ±0.58 μB. DFT often gives a metal weak moments that the real one lacks, so these may not be real.", "This is the lowest state found from 34 collinear starts. On the structure relaxed from parallel spins, rougher runs with fewer k-points give the states these energies in meV per Mn, by the share of pairs that are opposed: this order (2/3 of Mn2–Mn2 at 2.33 Å, none of Mn1–Mn1 at 3.95 Å, 2/3 of Mn2–Mn2 at 4.16 Å and none at 4.20 Å), −6.3; parallel (0.2 to 0.5 μB on Mn), 0; parallel (0.4 μB on only 5/8 of the Mn), 0.0. With each relaxed and with the full k-points, this state lies 8.4 meV per Mn below parallel spins. The list leaves out further states, from 0.0 up.", "This order strains the crystal by up to 0.3% and shifts atoms by up to 0.02 Å, which is averaged out in the structure above.", "Band gap (PBE): none, so it is a metal. The density of states at the Fermi level, averaged over about 0.1 eV, is 1.19 per eV per atom."]}, "run_times": {"this_calculation": ["PBE single point, 22 runs (12 atoms): from 7 s (75 k-points, spin-polarised) to 3.1 min (320 k-points, spin-polarised, light settings) on 4 vCPUs, summing to 25 min.", "PBE single point, 8 runs (spin-polarised): from 11 s (24 atoms, 160 k-points, light settings) to 84 s (12 atoms, 320 k-points, light settings) on 16 vCPUs, summing to 4.6 min.", "PBE relaxation, 7 runs (spin-polarised): from 8 s (12 atoms, 320 k-points, 6 steps) to 41 s (12 atoms, 320 k-points, 5 steps) on 16 vCPUs, summing to 2.5 min.", "PBE single point, 3 runs (12 atoms, 320 k-points, spin-polarised, light settings): 52 s to 1.7 min each on 4 vCPUs (AMD EPYC), summing to 3.8 min.", "PBE single point, 16 runs (spin-polarised, light settings): from 26 s (24 atoms, 160 k-points) to 3.2 min (12 atoms, 320 k-points) on 16 vCPUs, summing to 29 min.", "PBE single point with band energies (24 atoms, 350 k-points, bands at 145 k-points, spin-polarised): 53 s on 16 vCPUs (AMD EPYC).", "Together these used 12 vCPU-hours."]}}